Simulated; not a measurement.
{"material": "amorphous Zr₀.₆Ca₀.₄O₁.₆ on InGaP₂", "family": "amorphous insulators on silicon, germanium and other cubic channels", "design": {"channel": "InGaP2", "host": "Zr", "guest": "Ca", "share": 0.4, "nitrogen": 0}, "what": "one periodic stack of amorphous Zr₀.₆Ca₀.₄O₁.₆ and InGaP₂(001), with two interfaces", "formula": "Ca20Ga24In24Zr30O92P40", "method": "A stack is periodic, with two abrupt interfaces on InGaP₂(001), and has no native oxide, interlayer, hydrogen or fixed charge. Both of the channel's faces end in Ga and In. The insulator has just enough extra anions to take the electrons of the faces' cut bonds. The channel is an unstrained, ordered cell of eight atoms, and not a random alloy. The insulator was melted and quenched between the faces by the learned potential PET-MAD, with every mass set to 25 u, under restraints that keep the channel whole, its back bonds free of anions, the anions apart and the film unpolarised. Then r²SCAN relaxed it for up to about eight steps at one k-point, with the channel's inner planes held, and lined up the two sides by the potentials at their atoms. The insulator's edges are medians over 6 cells of the glass alone, which PET-MAD quenched and r²SCAN relaxed. They are from PBE0 with 1/ε∞ of exact exchange, in one snapshot of PET-MAD's zero-point and 300 K vibrations. The channel's edges are HSE06's at r²SCAN's lattice, with the valence edge raised as spin–orbit coupling raises r²SCAN's. The code is our DFT code, but for the channel's lattice and spin–orbit shift and the glass's ε∞, which are VASP's.", "check_against_measurements": {"summary": "This method failed its check, against internal photoemission from one group on 12 channels and photoemission from seven groups on silicon. Between channels, a change in the insulator's conduction edge over the channel's valence edge was 0.68 eV off (root mean square), where 0.5 was allowed and predicting no change gives 0.70. A change of insulator was 0.69 eV off for electrons, against 0.64, and 0.87 for holes, against 0.92. Without silica, both were about twice as far off as predicting no change. Against internal photoemission, the conduction edges of insulators other than silica lay 0.5 eV too low on silicon, on average, and 0.5 eV too high on germanium. Barriers for holes were 0.7 eV too high on average, and Al₂O₃'s and HfO₂'s on silicon 0.9 to 2.3 eV too high. Nine of the alloy channels weren't compared, SiGe among them. The channel's gap, which the barrier for electrons subtracts, is unchecked, as are the density, the permittivity and the bonds.", "properties": {}}, "caveats": ["The potential feels no long-range field, and it sets where the ions near the interface end up, and so the interface's dipole. Melting eight pairs again in r²SCAN moved their mean barriers by up to 0.7 eV, and the standard errors leave that out.", "A stack has a gap if r²SCAN gives it over 0.3 eV at its one k-point. The others are averaged in, and the mean is unsound if they are the majority.", "By our own rule, a cell is partly crystallised if its cations' strongest Bragg peak is over half a perfect crystal's. Glassy ones have 0.15 to 0.4 of it, and some lie between.", "The hybrid's gaps of these glasses can miss those of real films by about 2 eV either way. Silica's is 9.9 eV against a measured 8.9 (Afanas'ev and Stesmans, 2000)."], "this_stack": {"electron_barrier_ev": 1.385, "hole_barrier_ev": 2.67, "r2scan_gap_at_one_k_point_ev": 1.978}, "mean_of_all_stacks": {"electron_barrier_ev": 1.69, "hole_barrier_ev": 2.365, "percent_with_a_gap": 100.0}, "partly_crystallised": false, "strongest_bragg_peak_of_the_cations": 0.363, "mean_atom_of_the_channel_faces": {"bonds_to_insulator_anions": 2.188, "bonds_to_insulator_cations": 0.062, "bonds_along_the_face": 0.0, "share_with_under_four_bonds": 0.062}, "largest_force_left_ev_angstrom": 0.07, "quench_ps": 13.8, "structure_from_learned_potential": {"lattice_angstrom": [[11.355, 0.0, 0.0], [0.0, 11.355, 0.0], [0.0, 0.0, 32.806]], "sites_fractional": [["Ga", 0.0153, 0.0039, 0.4229], ["In", 0.2809, 0.2834, 0.441], ["Ga", 0.9775, 0.508, 0.4312], ["In", 0.2828, 0.7941, 0.4473], ["Ga", 0.5274, 0.9997, 0.4321], ["In", 0.752, 0.2327, 0.4398], ["Ga", 0.4962, 0.5085, 0.429], ["In", 0.7681, 0.7862, 0.4277], ["P", 0.1163, 0.3793, 0.3943], ["P", 0.3928, 0.1319, 0.3964], ["P", 0.1336, 0.8678, 0.39], ["P", 0.3801, 0.6424, 0.3913], ["P", 0.6178, 0.3672, 0.3941], ["P", 0.8907, 0.1364, 0.3871], ["P", 0.6184, 0.88, 0.3829], ["P", 0.8818, 0.636, 0.3875], ["Ga", 0.0058, 0.2572, 0.3458], ["In", 0.2574, 0.0064, 0.3482], ["Ga", 0.0089, 0.7544, 0.346], ["In", 0.253, 0.5074, 0.3485], ["Ga", 0.5027, 0.2509, 0.3482], ["In", 0.7578, 0.0091, 0.3444], ["Ga", 0.4979, 0.7489, 0.3453], ["In", 0.746, 0.4969, 0.3479], ["P", 0.1144, 0.125, 0.3029], ["P", 0.3856, 0.375, 0.3029], ["P", 0.1144, 0.625, 0.3029], ["P", 0.3856, 0.875, 0.3029], ["P", 0.6144, 0.125, 0.3029], ["P", 0.8856, 0.375, 0.3029], ["P", 0.6144, 0.625, 0.3029], ["P", 0.8856, 0.875, 0.3029], ["Ga", 0.0, 0.0, 0.2596], ["In", 0.25, 0.25, 0.2596], ["Ga", 0.0, 0.5, 0.2596], ["In", 0.25, 0.75, 0.2596], ["Ga", 0.5, 0.0, 0.2596], ["In", 0.75, 0.25, 0.2596], ["Ga", 0.5, 0.5, 0.2596], ["In", 0.75, 0.75, 0.2596], ["P", 0.1144, 0.375, 0.2163], ["P", 0.3856, 0.125, 0.2163], ["P", 0.1144, 0.875, 0.2163], ["P", 0.3856, 0.625, 0.2163], ["P", 0.6144, 0.375, 0.2163], ["P", 0.8856, 0.125, 0.2163], ["P", 0.6144, 0.875, 0.2163], ["P", 0.8856, 0.625, 0.2163], ["Ga", 0.0, 0.25, 0.1731], ["In", 0.25, 0.0, 0.1731], ["Ga", 0.0, 0.75, 0.1731], ["In", 0.25, 0.5, 0.1731], ["Ga", 0.5, 0.25, 0.1731], ["In", 0.75, 0.0, 0.1731], ["Ga", 0.5, 0.75, 0.1731], ["In", 0.75, 0.5, 0.1731], ["P", 0.1144, 0.125, 0.1298], ["P", 0.3856, 0.375, 0.1298], ["P", 0.1144, 0.625, 0.1298], ["P", 0.3856, 0.875, 0.1298], ["P", 0.6144, 0.125, 0.1298], ["P", 0.8856, 0.375, 0.1298], ["P", 0.6144, 0.625, 0.1298], ["P", 0.8856, 0.875, 0.1298], ["Ga", 0.9989, 0.9997, 0.087], ["In", 0.2543, 0.2508, 0.0838], ["Ga", 0.999, 0.4995, 0.0885], ["In", 0.2482, 0.7551, 0.0869], ["Ga", 0.4974, 0.9977, 0.0852], ["In", 0.7515, 0.2468, 0.0843], ["Ga", 0.5037, 0.493, 0.0869], ["In", 0.7524, 0.7459, 0.0853], ["P", 0.1075, 0.3806, 0.0441], ["P", 0.3891, 0.1181, 0.0393], ["P", 0.1174, 0.884, 0.0427], ["P", 0.3695, 0.6109, 0.0457], ["P", 0.6194, 0.3779, 0.0409], ["P", 0.881, 0.1078, 0.0413], ["P", 0.6136, 0.8676, 0.0388], ["P", 0.8837, 0.6109, 0.0436], ["Ga", 0.9908, 0.2493, 0.0034], ["In", 0.2107, 0.0404, 0.9975], ["Ga", 0.0056, 0.7421, 0.0072], ["In", 0.2087, 0.5255, 0.9975], ["Ga", 0.5305, 0.2243, 0.9989], ["In", 0.7568, 0.9771, 0.991], ["Ga", 0.5104, 0.7112, 0.0097], ["In", 0.7771, 0.4731, 0.9919], ["O", 0.6018, 0.1368, 0.7963], ["O", 0.8103, 0.1629, 0.7175], ["O", 0.4826, 0.0472, 0.6269], ["O", 0.5199, 0.4755, 0.8823], ["O", 0.8556, 0.1619, 0.492], ["Zr", 0.4686, 0.4662, 0.9427], ["O", 0.7429, 0.5367, 0.8287], ["O", 0.7716, 0.3505, 0.879], ["O", 0.5788, 0.3897, 0.8019], ["O", 0.6201, 0.6328, 0.5377], ["O", 0.4373, 0.2977, 0.9587], ["Zr", 0.6039, 0.7162, 0.591], ["Zr", 0.177, 0.3178, 0.5662], ["O", 0.9542, 0.7202, 0.7282], ["O", 0.0871, 0.0424, 0.7214], ["Zr", 0.9366, 0.0789, 0.682], ["O", 0.4749, 0.9231, 0.9224], ["Zr", 0.7536, 0.4069, 0.7812], ["O", 0.3681, 0.0854, 0.7722], ["Zr", 0.0156, 0.7228, 0.5152], ["O", 0.5216, 0.6629, 0.8122], ["O", 0.7401, 0.9113, 0.9293], ["O", 0.872, 0.4055, 0.4574], ["O", 0.8885, 0.8227, 0.9795], ["Zr", 0.5185, 0.9756, 0.7898], ["Zr", 0.7613, 0.2296, 0.9279], ["O", 0.2296, 0.7607, 0.7034], ["Ca", 0.4916, 0.2642, 0.7539], ["O", 0.1607, 0.2505, 0.7759], ["O", 0.3294, 0.3201, 0.7072], ["O", 0.0419, 0.2494, 0.6839], ["O", 0.6965, 0.8356, 0.4853], ["Ca", 0.0219, 0.8804, 0.8334], ["Ca", 0.8533, 0.2152, 0.5717], ["O", 0.8734, 0.3235, 0.973], ["O", 0.4411, 0.5892, 0.6934], ["O", 0.8804, 0.4933, 0.7526], ["O", 0.8667, 0.7404, 0.8018], ["O", 0.8859, 0.9733, 0.7808], ["O", 0.3654, 0.6839, 0.4945], ["Zr", 0.7107, 0.5092, 0.8925], ["Ca", 0.2747, 0.9352, 0.7292], ["O", 0.1033, 0.6572, 0.9723], ["O", 0.4146, 0.8363, 0.7677], ["O", 0.2437, 0.9771, 0.5718], ["O", 0.6733, 0.3571, 0.7274], ["O", 0.1417, 0.4974, 0.749], ["O", 0.0483, 0.4202, 0.5874], ["O", 0.2742, 0.0912, 0.6749], ["Zr", 0.704, 0.2755, 0.6735], ["O", 0.2853, 0.2325, 0.608], ["Zr", 0.262, 0.153, 0.8217], ["Ca", 0.7565, 0.5177, 0.5054], ["O", 0.6041, 0.6019, 0.4574], ["O", 0.1232, 0.1944, 0.9783], ["O", 0.4757, 0.8166, 0.6903], ["Ca", 0.305, 0.7408, 0.8194], ["O", 0.0336, 0.9893, 0.6359], ["O", 0.5561, 0.1542, 0.697], ["Ca", 0.6187, 0.9616, 0.6744], ["O", 0.4432, 0.8886, 0.4618], ["Zr", 0.2927, 0.4927, 0.7163], ["Zr", 0.8555, 0.5127, 0.599], ["Zr", 0.5004, 0.6998, 0.7414], ["O", 0.5373, 0.6157, 0.9672], ["O", 0.7951, 0.3972, 0.5595], ["Zr", 0.1778, 0.4129, 0.8131], ["Zr", 0.7959, 0.9896, 0.498], ["Ca", 0.9483, 0.283, 0.8559], ["O", 0.8105, 0.1352, 0.6388], ["O", 0.6659, 0.9584, 0.7468], ["O", 0.075, 0.1625, 0.5722], ["O", 0.359, 0.3367, 0.8093], ["O", 0.4531, 0.9507, 0.8444], ["Ca", 0.2982, 0.7902, 0.554], ["Zr", 0.431, 0.1838, 0.6548], ["Zr", 0.3227, 0.9549, 0.891], ["Zr", 0.8248, 0.8345, 0.7455], ["O", 0.0501, 0.5994, 0.4712], ["O", 0.1615, 0.8301, 0.4962], ["Ca", 0.2496, 0.2373, 0.9243], ["O", 0.8288, 0.2552, 0.7992], ["O", 0.6621, 0.8929, 0.8286], ["Zr", 0.7682, 0.1019, 0.7723], ["Ca", 0.4303, 0.4672, 0.619], ["O", 0.9966, 0.5964, 0.6389], ["Ca", 0.1508, 0.6484, 0.9033], ["O", 0.7505, 0.0429, 0.5542], ["O", 0.1162, 0.7339, 0.8011], ["O", 0.0228, 0.486, 0.8253], ["O", 0.9368, 0.8922, 0.5328], ["O", 0.8228, 0.5776, 0.9363], ["Zr", 0.694, 0.7131, 0.822], ["Ca", 0.5401, 0.2445, 0.8538], ["Zr", 0.8417, 0.7563, 0.9239], ["O", 0.6539, 0.4097, 0.9437], ["Zr", 0.6107, 0.953, 0.8886], ["O", 0.3621, 0.1552, 0.8716], ["O", 0.186, 0.3192, 0.5041], ["O", 0.2605, 0.7946, 0.8829], ["O", 0.2475, 0.035, 0.9372], ["Ca", 0.9662, 0.4487, 0.6929], ["O", 0.2774, 0.4672, 0.5731], ["O", 0.1422, 0.6525, 0.5492], ["O", 0.6518, 0.0736, 0.4606], ["O", 0.3818, 0.427, 0.4591], ["O", 0.897, 0.9146, 0.4494], ["O", 0.8561, 0.9166, 0.6897], ["Zr", 0.1825, 0.0725, 0.614], ["Ca", 0.012, 0.2642, 0.4724], ["Zr", 0.538, 0.7375, 0.4954], ["O", 0.6445, 0.1234, 0.8908], ["O", 0.2089, 0.7451, 0.6202], ["O", 0.721, 0.6085, 0.6168], ["O", 0.5511, 0.3157, 0.6389], ["O", 0.2541, 0.5341, 0.6563], ["O", 0.9778, 0.7678, 0.89], ["O", 0.5016, 0.8276, 0.5489], ["Ca", 0.8521, 0.9315, 0.5987], ["O", 0.1907, 0.003, 0.8386], ["Ca", 0.249, 0.5261, 0.5011], ["O", 0.2904, 0.4924, 0.941], ["Zr", 0.1466, 0.5756, 0.6054], ["O", 0.8212, 0.3906, 0.6499], ["Zr", 0.9969, 0.6222, 0.7808], ["Ca", 0.1077, 0.0064, 0.519], ["Zr", 0.3473, 0.7196, 0.6606], ["Zr", 0.1726, 0.1961, 0.7174], ["O", 0.8945, 0.6258, 0.5472], ["O", 0.1021, 0.0955, 0.4585], ["Zr", 0.4476, 0.4959, 0.822], ["O", 0.385, 0.5611, 0.7648], ["O", 0.6747, 0.72, 0.7527], ["O", 0.6617, 0.1458, 0.9767], ["O", 0.1545, 0.2833, 0.8558], ["Ca", 0.5635, 0.9993, 0.5695], ["O", 0.7015, 0.7043, 0.8838], ["O", 0.4448, 0.6626, 0.6099], ["O", 0.6689, 0.8702, 0.6121], ["O", 0.2781, 0.541, 0.8417], ["Ca", 0.0504, 0.7833, 0.6724], ["O", 0.8984, 0.1618, 0.9067]]}, "structure_after_r2scan": {"lattice_angstrom": [[11.355, 0.0, 0.0], [0.0, 11.355, 0.0], [0.0, 0.0, 32.806]], "sites_fractional": [["Ga", 0.014, 0.0032, 0.4229], ["In", 0.282, 0.2863, 0.4407], ["Ga", 0.9771, 0.5059, 0.4311], ["In", 0.2827, 0.7945, 0.4474], ["Ga", 0.5278, 0.0002, 0.4325], ["In", 0.7532, 0.2332, 0.4398], ["Ga", 0.4975, 0.5101, 0.4294], ["In", 0.7655, 0.7854, 0.4277], ["P", 0.1171, 0.3792, 0.3941], ["P", 0.3922, 0.1328, 0.3967], ["P", 0.1326, 0.8662, 0.3903], ["P", 0.3806, 0.6437, 0.3915], ["P", 0.6176, 0.367, 0.3944], ["P", 0.8907, 0.1369, 0.3871], ["P", 0.6171, 0.8797, 0.3829], ["P", 0.8814, 0.6361, 0.3878], ["Ga", 0.0064, 0.2575, 0.3458], ["In", 0.257, 0.0062, 0.3487], ["Ga", 0.008, 0.754, 0.3459], ["In", 0.2537, 0.5079, 0.3485], ["Ga", 0.5025, 0.2507, 0.3482], ["In", 0.7572, 0.0085, 0.3446], ["Ga", 0.4979, 0.7489, 0.345], ["In", 0.746, 0.4968, 0.3482], ["P", 0.1144, 0.125, 0.3029], ["P", 0.3856, 0.375, 0.3029], ["P", 0.1144, 0.625, 0.3029], ["P", 0.3856, 0.875, 0.3029], ["P", 0.6144, 0.125, 0.3029], ["P", 0.8856, 0.375, 0.3029], ["P", 0.6144, 0.625, 0.3029], ["P", 0.8856, 0.875, 0.3029], ["Ga", 0.0, 0.0, 0.2596], ["In", 0.25, 0.25, 0.2596], ["Ga", 0.0, 0.5, 0.2596], ["In", 0.25, 0.75, 0.2596], ["Ga", 0.5, 0.0, 0.2596], ["In", 0.75, 0.25, 0.2596], ["Ga", 0.5, 0.5, 0.2596], ["In", 0.75, 0.75, 0.2596], ["P", 0.1144, 0.375, 0.2163], ["P", 0.3856, 0.125, 0.2163], ["P", 0.1144, 0.875, 0.2163], ["P", 0.3856, 0.625, 0.2163], ["P", 0.6144, 0.375, 0.2163], ["P", 0.8856, 0.125, 0.2163], ["P", 0.6144, 0.875, 0.2163], ["P", 0.8856, 0.625, 0.2163], ["Ga", 0.0, 0.25, 0.1731], ["In", 0.25, 0.0, 0.1731], ["Ga", 0.0, 0.75, 0.1731], ["In", 0.25, 0.5, 0.1731], ["Ga", 0.5, 0.25, 0.1731], ["In", 0.75, 0.0, 0.1731], ["Ga", 0.5, 0.75, 0.1731], ["In", 0.75, 0.5, 0.1731], ["P", 0.1144, 0.125, 0.1298], ["P", 0.3856, 0.375, 0.1298], ["P", 0.1144, 0.625, 0.1298], ["P", 0.3856, 0.875, 0.1298], ["P", 0.6144, 0.125, 0.1298], ["P", 0.8856, 0.375, 0.1298], ["P", 0.6144, 0.625, 0.1298], ["P", 0.8856, 0.875, 0.1298], ["Ga", 0.9984, 0.9999, 0.0867], ["In", 0.2541, 0.2505, 0.0839], ["Ga", 0.9988, 0.5, 0.0884], ["In", 0.2481, 0.755, 0.087], ["Ga", 0.4974, 0.9973, 0.085], ["In", 0.751, 0.247, 0.0842], ["Ga", 0.5031, 0.4934, 0.0868], ["In", 0.7517, 0.7466, 0.085], ["P", 0.1076, 0.3809, 0.0441], ["P", 0.3885, 0.1187, 0.0392], ["P", 0.1179, 0.8845, 0.0426], ["P", 0.3692, 0.6109, 0.0455], ["P", 0.619, 0.3788, 0.0408], ["P", 0.8803, 0.1082, 0.0409], ["P", 0.6126, 0.8682, 0.0383], ["P", 0.8839, 0.6118, 0.0434], ["Ga", 0.9898, 0.2508, 0.0031], ["In", 0.2092, 0.0428, 0.9973], ["Ga", 0.0059, 0.7429, 0.007], ["In", 0.2089, 0.5263, 0.9972], ["Ga", 0.5296, 0.2261, 0.9986], ["In", 0.7558, 0.9779, 0.9905], ["Ga", 0.5088, 0.7125, 0.009], ["In", 0.7752, 0.4742, 0.9918], ["O", 0.6001, 0.1354, 0.7961], ["O", 0.8092, 0.1603, 0.7172], ["O", 0.4826, 0.0472, 0.6262], ["O", 0.5183, 0.4752, 0.8818], ["O", 0.8549, 0.1622, 0.4922], ["Zr", 0.4666, 0.467, 0.9422], ["O", 0.7404, 0.5361, 0.8284], ["O", 0.7743, 0.3518, 0.8792], ["O", 0.5778, 0.3881, 0.8013], ["O", 0.6204, 0.6332, 0.5377], ["O", 0.4348, 0.2992, 0.9589], ["Zr", 0.6026, 0.7156, 0.5911], ["Zr", 0.1772, 0.3161, 0.5658], ["O", 0.954, 0.7184, 0.7278], ["O", 0.0862, 0.0425, 0.7213], ["Zr", 0.9365, 0.0787, 0.682], ["O", 0.4731, 0.9237, 0.9226], ["Zr", 0.7531, 0.4053, 0.781], ["O", 0.3664, 0.0839, 0.772], ["Zr", 0.0157, 0.7219, 0.5151], ["O", 0.5208, 0.6629, 0.8113], ["O", 0.7371, 0.9107, 0.9291], ["O", 0.8716, 0.4037, 0.4574], ["O", 0.888, 0.8229, 0.9793], ["Zr", 0.518, 0.9743, 0.7895], ["Zr", 0.7594, 0.231, 0.9281], ["O", 0.2283, 0.7597, 0.7032], ["Ca", 0.4907, 0.2628, 0.7536], ["O", 0.159, 0.2492, 0.7759], ["O", 0.3276, 0.3181, 0.7069], ["O", 0.0407, 0.249, 0.684], ["O", 0.6942, 0.8377, 0.4853], ["Ca", 0.0205, 0.8799, 0.8331], ["Ca", 0.8532, 0.2153, 0.5711], ["O", 0.8712, 0.3239, 0.9731], ["O", 0.4395, 0.5879, 0.6926], ["O", 0.8806, 0.4922, 0.753], ["O", 0.866, 0.7402, 0.8014], ["O", 0.8847, 0.9722, 0.7804], ["O", 0.3654, 0.6835, 0.4946], ["Zr", 0.7099, 0.5094, 0.8923], ["Ca", 0.275, 0.9348, 0.7282], ["O", 0.104, 0.6582, 0.9722], ["O", 0.4143, 0.8354, 0.7673], ["O", 0.2426, 0.9746, 0.5725], ["O", 0.6742, 0.3539, 0.7273], ["O", 0.1412, 0.497, 0.7489], ["O", 0.0471, 0.4177, 0.5867], ["O", 0.2725, 0.0892, 0.6744], ["Zr", 0.7041, 0.273, 0.6729], ["O", 0.2851, 0.2305, 0.6075], ["Zr", 0.2602, 0.152, 0.8212], ["Ca", 0.7573, 0.5178, 0.5054], ["O", 0.6056, 0.6042, 0.4575], ["O", 0.1214, 0.1952, 0.9778], ["O", 0.4732, 0.8159, 0.6896], ["Ca", 0.3041, 0.7415, 0.8192], ["O", 0.032, 0.9895, 0.6357], ["O", 0.5539, 0.1516, 0.697], ["Ca", 0.6163, 0.9596, 0.6742], ["O", 0.443, 0.8889, 0.462], ["Zr", 0.2914, 0.4909, 0.7159], ["Zr", 0.8536, 0.5124, 0.5992], ["Zr", 0.4999, 0.6982, 0.7409], ["O", 0.5369, 0.6148, 0.9671], ["O", 0.7928, 0.3975, 0.5594], ["Zr", 0.1772, 0.412, 0.8131], ["Zr", 0.7961, 0.9896, 0.4975], ["Ca", 0.9479, 0.2794, 0.856], ["O", 0.8098, 0.137, 0.6388], ["O", 0.6653, 0.9577, 0.7466], ["O", 0.0747, 0.1612, 0.5713], ["O", 0.3586, 0.3354, 0.8096], ["O", 0.4522, 0.9523, 0.8444], ["Ca", 0.2982, 0.7889, 0.5545], ["Zr", 0.4297, 0.182, 0.6547], ["Zr", 0.3218, 0.9561, 0.891], ["Zr", 0.8244, 0.8332, 0.7449], ["O", 0.0482, 0.5974, 0.4714], ["O", 0.1613, 0.8286, 0.4964], ["Ca", 0.2485, 0.239, 0.9241], ["O", 0.8281, 0.2538, 0.799], ["O", 0.6602, 0.8918, 0.8285], ["Zr", 0.7669, 0.1006, 0.7721], ["Ca", 0.4315, 0.4655, 0.6189], ["O", 0.9948, 0.5944, 0.6384], ["Ca", 0.1496, 0.6503, 0.903], ["O", 0.7514, 0.0422, 0.5541], ["O", 0.1153, 0.7333, 0.8012], ["O", 0.0237, 0.4872, 0.8255], ["O", 0.9369, 0.8909, 0.5325], ["O", 0.8207, 0.5784, 0.9367], ["Zr", 0.6938, 0.7123, 0.8216], ["Ca", 0.537, 0.2443, 0.8533], ["Zr", 0.8412, 0.7566, 0.924], ["O", 0.6519, 0.4096, 0.9432], ["Zr", 0.6085, 0.9544, 0.8884], ["O", 0.3593, 0.1545, 0.8714], ["O", 0.1882, 0.3181, 0.5037], ["O", 0.2606, 0.7954, 0.8826], ["O", 0.246, 0.0365, 0.9369], ["Ca", 0.9645, 0.4502, 0.6928], ["O", 0.2769, 0.4657, 0.5733], ["O", 0.1423, 0.651, 0.5491], ["O", 0.6515, 0.0758, 0.4606], ["O", 0.3834, 0.4284, 0.4594], ["O", 0.8951, 0.914, 0.4489], ["O", 0.8567, 0.9155, 0.6894], ["Zr", 0.1812, 0.0719, 0.6141], ["Ca", 0.0126, 0.2627, 0.4722], ["Zr", 0.5372, 0.7385, 0.4954], ["O", 0.6417, 0.1251, 0.8908], ["O", 0.2069, 0.7422, 0.6203], ["O", 0.718, 0.6064, 0.6171], ["O", 0.5501, 0.3136, 0.6389], ["O", 0.2518, 0.5321, 0.6562], ["O", 0.9771, 0.7671, 0.8898], ["O", 0.5009, 0.8277, 0.5493], ["Ca", 0.8525, 0.9311, 0.5983], ["O", 0.1879, 0.003, 0.8382], ["Ca", 0.2486, 0.5261, 0.501], ["O", 0.2887, 0.4926, 0.9404], ["Zr", 0.1451, 0.5728, 0.6049], ["O", 0.82, 0.3902, 0.6498], ["Zr", 0.9964, 0.6214, 0.7807], ["Ca", 0.1083, 0.0049, 0.5193], ["Zr", 0.3457, 0.7172, 0.6604], ["Zr", 0.1715, 0.1957, 0.7174], ["O", 0.8943, 0.6261, 0.5476], ["O", 0.1003, 0.0928, 0.4589], ["Zr", 0.4474, 0.496, 0.8214], ["O", 0.3851, 0.5591, 0.764], ["O", 0.6741, 0.7193, 0.752], ["O", 0.6605, 0.1472, 0.9765], ["O", 0.1531, 0.2836, 0.8557], ["Ca", 0.5652, 0.9984, 0.5695], ["O", 0.7022, 0.7031, 0.8833], ["O", 0.4429, 0.6611, 0.6094], ["O", 0.6694, 0.8691, 0.612], ["O", 0.2784, 0.541, 0.8408], ["Ca", 0.0491, 0.7812, 0.6718], ["O", 0.8958, 0.1603, 0.9072]]}, "definitions": "The barrier for holes is the channel's valence edge less the insulator's, and that for electrons is the insulator's conduction edge less the channel's. By our own rule, the glass's valence edge passes over one filled level for every 20 anions, which in oxides usually puts it 0.2 to 0.7 eV under the highest, and with nitrogen can put it further. Its conduction edge passes over up to as many empty levels that are spread over fewer than ten atoms.", "run_times": ["r²SCAN and HSE06 on the channel's crystal in our DFT code (8 atoms): 85 s on 16 vCPUs (Intel Xeon).", "melt, quench and vibrations of the glass with PET-MAD, 6 runs (104 atoms): 931 to 984 s each on 4 vCPUs (Intel Xeon).", "r²SCAN relaxation of the glass in our DFT code, 6 runs (104 atoms): 106 to 472 s each on 16 vCPUs (AMD EPYC, Intel Xeon).", "levels of the glass in our DFT code, once with HSE06 and twice with dielectric-dependent PBE0, 6 runs (104 atoms): 231 to 384 s each on 16 vCPUs (AMD EPYC).", "melt and quench of the insulator on the channel with PET-MAD, 10 runs (230 atoms): 669 to 1,223 s each on 16 vCPUs (AMD EPYC, Intel Xeon).", "r²SCAN relaxation of the stack in our DFT code, 10 runs (230 atoms): 146 to 464 s each on 16 vCPUs (AMD EPYC, Intel Xeon)."]}